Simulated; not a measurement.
{"property": "binding of a point defect to a dislocation", "host": "AlAs", "host_structure": "zinc-blende", "dislocation": "perfect 60° dislocation", "burgers_vector": "1/2⟨110⟩, 4.02 Å long", "line": "⟨110⟩", "glide_plane": "{111}", "core": "Al core", "form": "glide set, with a 5/7 ring and a single period (rings as seen along the line)", "defect": "Fe in place of Al", "series": ["Substitutes for Al, and its vacancy, at the perfect 60° dislocation (Al core) in AlAs, by defect", "Fe in place of Al at the dislocations of AlAs, by dislocation"], "definition": "The defect's energy in the perfect crystal less that at its best place found at the core, each over the same cell without it, so that a positive value means attraction. The defect is defined by the atoms added and removed, and may take any shape. The main value has the Fermi level at the middle of each method's own gap, and on each side the charge that HSE06 makes stable there, among those found. The cores' own bands keep their filling.", "cell": "A periodic cell of 576 atoms, 16.1 Å long along the line, has two straight dislocations of opposite sign. Each lies 20 Å from the nearest other, and the cell was strained to cancel its mean stress, except along the line. They were begun undissociated, and the cell is too small for widely split partials. The two cores are chemically unlike, and can carry opposite charges, which shifts each one's electrostatic potential. One dislocation takes the defect.", "method": "Plane-wave PAW DFT in our DFT code, at 0 K, with no vibrations or spin–orbit coupling. Every run has a cutoff of 330 eV (the middle of its fade, and below the program's default for many elements), with our DFT code's larger frozen core for As, and Gaussian smearing of 0.01 eV. r²SCAN relaxed the structures, at its own lattice. The values in HSE06 and a dielectric-dependent r²SCAN hybrid (12.1% exact exchange, which is 1/ε∞ in r²SCAN) are single points on those. Each supercell's energy follows our DFT code's search for lower electronic states, magnetic ones included. The reference is a perfect supercell of 576 atoms with the same length along the line. Forces are under 0.02 eV/Å, at the k-point (¼, ¼, ¼). Charged cells have Kumagai and Oba's correction, with r²SCAN's static permittivity (a mean of 10.3), and the two cells are aligned by the potential at the atoms farthest from the cores. A charge counts only where our own test finds its carriers bound to the defect, and not spread through the cell or along a core. A carrier that only a hybrid's own relaxation would trap is missed.", "search": "At the core the learned potential PET-OMat made 56 relaxations, from unlike sites and from random leaps. At each charge of the main search another learned potential relaxed 36 starts. DFT relaxed 20 structures: the lowest of those and some sites picked for their strain or bonding, and at other charges its own lowest and some with a bond opened. The perfect crystal was searched likewise, with 3 in DFT.", "known_errors": "This kind of calculation missed its small check against measurements. In Si, r²SCAN binds neutral O 44% and neutral B 90% more strongly than measured, and neutral Au 53% more weakly, though measurements average over sites. A weaker check of sites, mostly against images of nitride alloys, passed with 9 of 10: in eight cases in GaN, AlN and diamond (four from one experiment) r²SCAN puts the solute on the observed side of the core, as its size alone would, and in GaN it picks the dislocation that gathers more Al, but not the one that gathers more Mg. Binding energies in other hosts, and the charge levels, are unchecked. In 15 repeats, a cell with 1.8 times the atoms changed r²SCAN's binding by 0.025 eV (3%) on average, and by up to 0.08 eV (20%) for a charged dopant in GaAs. In 5, a longer line changed it by 0.016 eV (1%) on average. In 29 random cases, two searches from different seeds, one twice as wide and neither with exchanges of atoms, gave main values within 0.05 eV in 25. For a vacancy and an interstitial in SiC they differed by 0.6 and 0.7 eV (19 and 66%). In 6 cases the energy at some charge differed by over 0.1 eV, so the other charges and the levels are less sure. On 67 bindings in 14 semiconductors, r²SCAN in VASP differed by 0.024 eV (2%) on average, and at most by 0.18 eV (43%), for Cu in InP. That leaves out five in which VASP ended in another spin state, and those in which it gave no value. In 58 tests of r²SCAN, PBEsol and RPBE on small cells, these settings gave forces within 0.5% of those at 600 eV with the default cores.", "charge": {"at_the_core": 0, "in_the_perfect_crystal": -1}, "binding_energy_eV": {"r²SCAN": 0.98, "HSE06": 0.77, "dielectric-dependent r²SCAN hybrid": 0.78}, "agreement": "All find attraction. They span 0.21 eV, or 25% of their mean size.", "by_charge": {"+1": {"r²SCAN at the core": "3 As + 3 Al at 2.41–2.87 Å, 4.0 μB", "r²SCAN in the perfect crystal": "leaves holes in a band"}, "0": {"r²SCAN at the core": "3 As + 3 Al at 2.46–2.84 Å, 3.0 μB", "r²SCAN in the perfect crystal": "4 As at 2.44 Å, 5.0 μB", "binding_eV": {"r²SCAN": 0.9, "HSE06": 0.99}}, "−1": {"r²SCAN at the core": "3 As + 3 Al at 2.42–2.96 Å, 4.0 μB", "r²SCAN in the perfect crystal": "4 As at 2.45 Å, 4.0 μB", "binding_eV": {"r²SCAN": 0.9, "HSE06": 0.7}}, "−2": {"r²SCAN at the core": "3 As + 4 Al at 2.45–3.04 Å, 3.0 μB, but not stable while the clean core is neutral, so the core itself may hold these carriers", "r²SCAN in the perfect crystal": "not calculated"}}, "charge_levels": {"about": "Transitions between the charges that count, in eV above the perfect crystal's valence edge, so with no shallow, hydrogen-like ones. HSE06 has only the charges that r²SCAN makes stable, or nearly so, in or near its gap, at the core or in the crystal. The core's are given only within the window in which the clean core stays neutral, as judged by the clean array's bands and by opening or forming a bond to trap two carriers, with like trials of one.", "r²SCAN": {"crystal's_gap": 1.81, "in_the_perfect_crystal": {"0/−1": 0.98}, "window": [0.4, 1.21], "at_the_core": {"+1/0": 0.43, "0/−1": 0.98}, "binding_eV_with_the_Fermi_level_at_the_window's_ends": [0.93, 0.9]}, "HSE06": {"crystal's_gap": 2.09, "in_the_perfect_crystal": {"0/−1": 0.82}, "window": [0.43, 1.48], "at_the_core": {"+1/0": 0.66, "0/−1": 1.11}, "binding_eV_with_the_Fermi_level_at_the_window's_ends": [1.22, 0.7]}}, "by_place": {"about": "r²SCAN's binding at each unlike place that it relaxed, with the charge 0 there and in the perfect crystal.", "columns": ["x from the core's middle (Å)", "y", "the clean site's volume (% over the crystal's)", "nearest atoms", "binding (eV)"], "rows": [[0.4, 0.7, 18.6, "3 As + 3 Al at 2.46–2.84 Å, with 3 μB, for 5 in the crystal", 0.9], [2.1, 0.7, 0.7, "2 Al + 3 As at 2.36–2.51 Å, with 3 μB, for 5 in the crystal", 0.6], [-0.5, 1.5, 18.6, "3 As + 3 Al at 2.42–2.84 Å, with 3 μB, for 5 in the crystal", 0.47], [2.4, 0.8, 0.7, "3 As + 1 Al at 2.35–2.53 Å, with 3 μB, for 5 in the crystal", 0.37], [-1.6, 4.0, -6.5, "4 As at 2.39–2.44 Å", 0.24], [-9.5, -9.4, 0.1, "4 As at 2.44–2.45 Å", 0.01, "between the dislocations"]]}, "structures_in_r²SCAN": {"about": "Of the main states. Atoms are given in Å from the guest, with z along the line, and at the core y normal to {111}. The crystal's nearest neighbours are 2.46 Å apart. A Löwdin charge depends on its basis, and suits only a comparison of the two places.", "clean_core": {"period_ang": 4.02, "in_8.03_ang_of_line": {"rings_of_3_4_5_or_7_atoms": {"5": 2, "7": 6}, "atoms_without_their_four_usual_neighbours": {"Al bonded to 1 Al and 2 As": 2, "Al bonded to 1 Al and 3 As": 2}}, "shortest_and_longest_bonds_ang": {"Al–As": [2.38, 2.64], "Al–Al": [2.53, 2.53]}, "least_and_greatest_bond_angle_deg": [92, 141]}, "at_the_core": {"ang_from_the_core's_middle": 0.8, "side": "the extra half-plane's (compressed)", "clean_site's_Voronoi_volume_percent_over_the_crystal's": 18.6, "clean_site's_neighbours": {"Al": 1, "As": 2}, "electron's_potential_energy_at_the_clean_site_over_the_far_atoms'_eV": -0.04, "nearest_atoms": "3 As + 3 Al at 2.46–2.84 Å", "ang_off_its_site": 1.32, "host_atoms_that_moved_over_0.3_bonds": 0, "Lowdin_charge_e": 0.83, "moment_added_to_the_cell_muB": 3.0, "guest's_Hirshfeld_moment_muB": 2.87, "atoms": ["Fe 0.00 0.00 0.00", "As -0.82 2.31 0.21", "As -2.17 -0.89 0.86", "Al 1.71 0.22 1.88", "Al -0.66 0.38 -2.59", "As 2.55 -0.99 -0.11", "Al 1.86 0.12 -2.14", "Al 1.33 3.34 0.09", "Al -3.67 -0.16 -1.09", "As 2.44 2.46 -1.92", "Al 1.98 -3.44 -0.40", "Al -1.84 -3.33 1.23", "As 2.38 2.53 2.11", "As -2.54 -0.99 -3.13", "As -0.49 -4.10 -0.71", "Al -1.97 3.30 -1.69", "Al -1.96 3.17 2.22"]}, "in_the_perfect_crystal": {"nearest_atoms": "4 As at 2.45 Å", "ang_off_its_site": 0.01, "host_atoms_that_moved_over_0.3_bonds": 0, "Lowdin_charge_e": 0.98, "moment_added_to_the_cell_muB": 4.0, "guest's_Hirshfeld_moment_muB": 3.38, "charge_correction_eV": 0.07, "atoms": ["Fe 0.00 0.00 0.00", "As 1.17 -0.82 1.99", "As -2.31 -0.80 0.00", "As -0.01 2.45 -0.01", "As 1.16 -0.82 -2.00", "Al 0.02 -0.01 3.98", "Al -2.32 -3.24 -0.01", "Al 2.28 3.27 -0.01", "Al 0.02 -0.01 -3.99", "Al -1.15 3.28 1.97", "Al 1.17 -3.25 2.01", "Al -3.48 -0.01 1.98", "Al 3.46 -0.02 2.01", "Al -3.47 -0.01 -1.99", "Al 1.17 -3.25 -2.02", "Al -1.15 3.28 -1.99", "Al 3.46 -0.02 -2.02"]}}, "run_times": ["r²SCAN relaxation of the host alone in the dipole's cell, with a search for lower electronic states, in our DFT code (576 atoms): 31 s on one H100.", "a search of a defect's sites and shapes, with the learned potential PET-OMat, 2 runs (576 atoms): 157 to 162 s each on 16 vCPUs (AMD EPYC, Intel Xeon).", "r²SCAN relaxation of the defect in the dipole's cell, with a search for lower electronic states, in our DFT code, 20 runs (576 atoms): 67 to 149 s each on one H100.", "relaxations with a learned potential, and not DFT, 7 runs (576 atoms): 3 to 9 s each on one shared H100.", "r²SCAN relaxation of the host after the guest has left, in the dipole's cell, with a search for lower electronic states, in our DFT code, 8 runs (576 atoms): 31 to 42 s each on one H100.", "HSE06 single point of the defect in the dipole's cell, with a search for lower electronic states, in our DFT code, 4 runs (576 atoms): 219 to 353 s each on one H100.", "HSE06 single point of the host alone in the dipole's cell, with a search for lower electronic states, in our DFT code (576 atoms): 49 s on one H100.", "r²SCAN relaxation of carriers that the clean core traps, in the dipole's cell, with a search for lower electronic states, in our DFT code, 6 runs (576 atoms): 59 to 169 s each on one H100.", "HSE06 single point of carriers that the clean core traps, in the dipole's cell, with a search for lower electronic states, in our DFT code, 3 runs (576 atoms): 52 to 53 s each on one H100.", "dielectric-dependent r²SCAN hybrid single point of the defect in the dipole's cell, with a search for lower electronic states, in our DFT code (576 atoms): 230 s on one H100.", "dielectric-dependent r²SCAN hybrid single point of the host alone in the dipole's cell, with a search for lower electronic states, in our DFT code (576 atoms): 70 s on one H100.", "r²SCAN relaxation of the host alone in the perfect supercell, with a search for lower electronic states, in our DFT code (576 atoms): 24 s on one H100.", "r²SCAN relaxation of the defect in the perfect supercell, with a search for lower electronic states, in our DFT code, 3 runs (576 atoms): 72 to 103 s each on one H100.", "HSE06 single point of the defect in the perfect supercell, with a search for lower electronic states, in our DFT code, 2 runs (576 atoms): 329 to 504 s each on one H100.", "HSE06 single point of the host alone in the perfect supercell, with a search for lower electronic states, in our DFT code (576 atoms): 50 s on one H100.", "dielectric-dependent r²SCAN hybrid single point of the defect in the perfect supercell, with a search for lower electronic states, in our DFT code (576 atoms): 382 s on one H100.", "dielectric-dependent r²SCAN hybrid single point of the host alone in the perfect supercell, with a search for lower electronic states, in our DFT code (576 atoms): 72 s on one H100."]}